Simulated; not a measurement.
{"formula": "SrHfS3", "space_group": "Pnma", "property": "surface energy and band edges", "of": {"face": "(0 0 1)", "termination": "2 S, with S at 0.67 Å beneath it as cut"}, "method": {"name": "r²SCAN on a slab, with HSE06 for the band edges that are marked so", "program": "dft", "known_error": "In our tests on ten faces, ionisation energies were on average 0.4 eV off in HSE06 and 0.8 in r²SCAN, and up to 1.1 and 1.7 too low (MgO), and seven faces' affinities 0.3 and 0.4 eV off on average, and up to 0.9 and 1.2; the surface energy is untested."}, "notes": ["The band edges are the crystal's own, and leave out the face's states in the gap.", "The cut breaks 8.7 Sr–S (2.97 to 3.17 Å) and 5.8 Hf–S (2.54 Å) bonds per nm², for the two new faces together.", "The slab is bare and stoichiometric. A learned potential (PET-OMat) chose its cut and starting positions, from which r²SCAN relaxed it, with its middle held. A reconstruction may have been missed.", "The remaining notes are on the crystal's structure and ground state.", "The gap in r²SCAN is typically 20 to 30% too narrow, by our tests.", "With spin–orbit coupling a gap in r²SCAN is usually too narrow, so it needn't be nearer the real one than the gap without."], "caution": "The crystal's structure or ground state is in some doubt; see the notes after the results.", "structure": {"cell": {"a": 7.088, "b": 9.746, "c": 6.741}, "sites": [["Sr", "4c", 0.0768, 0.25, 0.4768], ["Hf", "4a", 0, 0, 0], ["S", "4c", 0.4823, 0.25, 0.5941], ["S", "8d", 0.1981, 0.548, 0.694]], "relaxed_in": "r²SCAN", "starting_structure": "a calculated one from the Materials Project", "slab": {"atoms": 60, "thickness_A": 20.2, "surface_cell": {"a": 7.09, "b": 9.75, "gamma": 90.0}}}, "values": {"surface_energy_J_per_m2": 0.68, "ionisation_energy_eV": 6.16, "electron_affinity_eV": 4.34, "ionisation_energy_hse06_eV": 6.5, "electron_affinity_hse06_eV": 4.18, "gap_at_face_eV": 1.71, "filled_surface_states_above_valence_top_eV": 0.1, "tensile_surface_stress_averaged_over_directions_N_per_m": 0.5, "outer_atoms_move_out_from_slab_middle_A": {"S": -0.05}}, "ground_state": {"method": "r²SCAN", "program": "dft", "energy_above_hull_meV_per_atom": 7, "magnetic_order": "none"}, "notes_on_the_results": {"notes": ["The values leave out spin–orbit coupling, which takes the crystal's gap from 1.82 to 1.71 eV, and can move both band edges.", "The remaining notes are on the crystal's structure and ground state.", "The crystal lies 7 meV per atom above another structure of this formula, one from OQMD in space group Pnma too but with its atoms arranged differently."]}, "run_times": {"this_property": ["The learned potential PET-OMat, first guess at the structure, which DFT may not use (20 atoms): 10 s on 4 vCPUs (AMD EPYC).", "The learned potential PET-OMat, screening and relaxations of candidate slabs, 3 runs (at most 128 atoms): from 62 s (1 face) to 6.3 min (13 faces) on 16 vCPUs, summing to 9.0 min.", "r²SCAN relaxation in a fixed cell, 6 runs (cell with vacuum): from 32 s (40 atoms, 6 k-points, 4 steps) to 85 s (60 atoms, 9 k-points, 6 steps) on 16 vCPUs (AMD EPYC), summing to 5.2 min.", "r²SCAN single point, 7 runs (9 k-points, cell with vacuum): from 20 s (40 atoms) to 46 s (60 atoms) on 16 vCPUs (AMD EPYC), summing to 3.9 min.", "r²SCAN single point, 6 runs: from 18 s (20 atoms, 3×3×3 k-mesh) to 71 s (40 atoms, 4 k-points, cell with vacuum) on 4 vCPUs (AMD EPYC), summing to 4.4 min.", "r²SCAN single point with band energies, 3 runs (60 atoms, 9 k-points, cell with vacuum): from 1.8 min (bands at 16 k-points) to 2.3 min (bands at 14 k-points) on 16 vCPUs (AMD EPYC), summing to 6.2 min.", "r²SCAN single point with band energies, 2 runs (20 atoms, bands at 1 k-point): 17 s (3×3×3 k-mesh) and 20 s (24 k-points) on 4 vCPUs (AMD EPYC).", "HSE06 single point with band energies (20 atoms, 24 k-points, bands at 5 k-points): 46 s on 16 vCPUs (AMD EPYC).", "HSE06 single point, 3 runs (40 atoms, 4 k-points, cell with vacuum): 15 to 19 min each on 16 vCPUs, summing to 50 min.", "Together these used 20 vCPU-hours.", "These runs were for 3 cuts of its faces together."]}}